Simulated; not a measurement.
{"formula": "KCdSb", "space_group": "P4/nmm", "property": "point defect", "of": {"defect": "K on Cd's site"}, "method": {"name": "HSE06 supercell at one k-point, with the atoms held where r²SCAN+rVV10 left them after a search in PBEsol, and corrected for its size", "program": "VASP 6.6.1, with our DFT code for the band gap and the permittivities, and pydefect 0.10.1 for the correction", "known_error": "This sort of defect wasn't checked systematically, but donors' levels deeper than 0.1 eV were 0.3 eV from measured ones on average, and anion vacancies' 0.5 eV; those tests had no host whose gap r²SCAN closes."}, "notes": ["Charges from +1 to −1 were calculated, in a supercell of 48 atoms whose images lie 12.6 Å apart. There, at one mean-value k-point, away from Γ, VASP relaxed seven defect structures with PBEsol, and then, with r²SCAN+rVV10, the best at each charge that the defect held. A relaxation stops, often at its first step in the second functional, once it is predicted to gain under 4 meV more in the first or 8 meV in the second, and that gain is counted. One that runs out of steps may have up to 50 meV left. The size correction (after Kumagai and Oba) uses a static permittivity of 9.7 to 19.0 by axis, from our DFT code's perturbation theory with r²SCAN. That functional gives this crystal a direct gap of only 0.08 eV, so the permittivity is a rough one, from a coarse k-mesh that avoids the points of high symmetry.", "Only the nearest neighbours are listed, so longer bonds may be left out.", "A shallow level's depth isn't the hybrid's own, since the model takes its mass and permittivity from the study in r²SCAN.", "The remaining notes are on the crystal's structure and ground state.", "A real form can lie above another if it is made at high pressure or temperature. DFT can also misrank two forms, as r²SCAN puts rutile above anatase, and hcp Co above bcc."], "caution": "Some of these results are doubtful; see the notes after them.", "values": {"host_band_gap_eV": 0.37, "stable_charges": [0, -1], "transition_levels": [{"charges": "0/-1", "above_valence_band_eV": 0.03, "below_conduction_band_eV": 0.34, "kind": "shallow acceptor"}]}, "structure": {"origin_choice": 2, "cell": {"a": 4.786, "c": 8.218}, "sites": [["K", "2c", 0.25, 0.25, 0.3431], ["Cd", "2a", 0.75, 0.25, 0], ["Sb", "2c", 0.25, 0.25, 0.7877]], "relaxed_in": "r²SCAN+rVV10", "starting_structure": "a calculated one from the Materials Project"}, "ground_state": {"method": "r²SCAN+rVV10", "program": "our DFT code", "energy_above_hull_meV_per_atom": 6, "magnetic_order": "none"}, "notes_on_the_results": {"notes": ["VASP then ran HSE06 on two of the defect's structures and on the perfect cell, with the atoms held. Those are the states that were stable in r²SCAN or might become so, and the hybrid hasn't tested any other charge. The valence-band top is the perfect cell's highest level, moved by r²SCAN's step from its k-point to the true top, and the gap of 0.4 eV is HSE06's by our DFT code. Spin–orbit coupling is left out, and may narrow that gap by up to a few tenths of an eV.", "As the Fermi level rises through the gap, the defect's charge goes from 0 to −1. (0/−1) is shallow: no deeper state of its hole was found, and a hydrogen-like model with a calculated band mass of 0.51 free-electron masses binds it by roughly 0.03 eV. No positive state was found to be stable in the gap.", "Counting from the valence-band top, the study from r²SCAN+rVV10's energies, in the same gap, has (0/−1) shallow, about 0.03 eV from the valence-band top by a hydrogen-like model.", "At a charge of −1, it has 4 Sb at 3.19 Å, 4 Cd at 3.38 Å and 4 K at 3.70 Å, where Cd had 4 Sb at 2.96 Å, 4 Cd at 3.38 Å and 4 K at 3.70 Å.", "In HSE06 some of the charge is in a band at a charge of 0, so that state is left out.", "These further numbers aren't settled. A state at a charge of 0 isn't counted, since some of the charge is in a band. If it is counted, then by HSE06's own states, at 0 and −1, (0/−1) lies 0.12 eV inside the valence band. The energy of so spread a hole depends on the cell. At its one k-point, the perfect crystal's highest filled level lies 0.48 eV below the valence-band top, and the hole gains up to 0.09 eV by exchange with itself.", "In r²SCAN+rVV10 the crystal's bands meet or nearly do, so its step to the valence-band top is rough.", "The remaining notes are on the crystal's structure and ground state.", "The crystal lies 6 meV per atom above another structure of this formula, one built by analogy with a form of NaCdSb, in space group Pnma.", "In r²SCAN+rVV10, a gap as narrow as this crystal's is often half the real one, or less."]}, "run_times": {"this_property": ["Our DFT code, r²SCAN single point, 2 runs (6 atoms): 9 s (75 k-points) and 17 s (486 k-points) on 4 vCPUs.", "Our DFT code, r²SCAN single point with band energies, 4 runs (6 atoms, 256 k-points): from 11 s (bands at 4 k-points) to 20 s (bands at 126 k-points) on 4 vCPUs (AMD EPYC), summing to 58 s.", "Our DFT code, HSE06 single point with band energies, 6 runs (6 atoms, 72 k-points): from 50 s (bands at 3 k-points) to 77 s (bands at 6 k-points) on 16 vCPUs (AMD EPYC), summing to 6.1 min.", "Our DFT code, r²SCAN single point with band energies (6 atoms, 108 k-points, bands at 4 k-points): 6 s on 4 vCPUs (AMD EPYC).", "Our DFT code, r²SCAN DFPT permittivity and Born charges with their ground state (6 atoms, 75 k-points): 4.0 min on 4 vCPUs (AMD EPYC).", "Our DFT code, r²SCAN DFPT Γ-point phonons with their ground state (6 atoms, 75 k-points): 8.1 min on 4 vCPUs (AMD EPYC).", "pydefect, finite-size charge corrections, 7 runs: 2 s each on 4 vCPUs, summing to 14 s.", "Its runs, timed or not, include those on the perfect crystal, and the semilocal search for the defect's structures."]}}